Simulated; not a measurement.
{"property": "adsorption energy", "adsorbate": "MoO2Cl2", "adsorbate_name": "dichlorodioxomolybdenum", "adsorbate_formula": "Cl2MoO2", "surface": "Mo(110), with half a layer of O in threefold hollows (2×1)", "series": ["Adsorption of compounds of Mo on Mo(110), with half a layer of O in threefold hollows (2×1), changing the ligands", "Adsorption of MoO2Cl2 on metals with adsorbed O, changing the metal, with its usual cover of O", "Adsorption of MoO2Cl2 on the metals, nitrides and oxides that meet in selective deposition, changing the surface"], "definition": "The energy of the slab with one adsorbate, less those of the relaxed clean slab and the free adsorbate, so that a negative one means binding. It has no zero-point, thermal or spin–orbit term.", "method": "Plane-wave PAW DFT, with a dipole correction and Gaussian smearing of 0.2 eV, extrapolated to none. r²SCAN+rVV10 relaxed the slabs at a cutoff of 570 eV with a Γ-centred 3×3 mesh. rev-vdW-DF2 and vdW-DF2 each relaxed the lowest structure and its references again, with no search of its own (so a looser form may be lower in it) and with the slab scaled to its own lattice, at 510 eV (570 for vdW-DF2). The free adsorbate is in a box, at Γ with 0.01 eV of smearing. The DFT code's cutoffs are the middle of a smooth edge, and its single points have its search for lower electronic states. The slab's runs have no spin, and that with the adsorbate was tested for a magnetic state.", "slab": "The slab was cut from the bulk crystal, with 4 atomic layers. The lowest 2 are held at the bulk's places. Its cell has 64 Mo and 8 O, and one adsorbate on one side, which is 0.89 per nm².", "search": "The learned potential PET-MAD with D3 and another learned potential proposed poses from 208 starts and 48 further moves. DFT took a few steps in 10 trials, and went on to relax 4. The search was for the whole molecule, and didn't look for its reactions, whose products may lie much lower. Starts were put in contact, so a barrier may lie between the gas and a structure here.", "known_errors": "This sort of face wasn't checked against measurements. On others r²SCAN+rVV10 mostly bound small adsorbates too strongly, with mean errors of 23% for atoms, radicals and CO on bare metals, 31% for other molecules there and 41% on bare conducting compounds. Against the RPA on its own structures, on Cu, Ru, Mo and TiN, r²SCAN+rVV10 bound molecules more strongly by 0.42 eV on average (44%, in 38 cases), and atoms and radicals by 0.45 eV (12%, in 17). rev-vdW-DF2 did so by 21% and 13%. In 70 random cases, two searches that were at least as thorough as this one differed by over 0.05 eV in five (by up to 1.2 eV, or about 50%), and in a sixth only one of them found a minimum with the molecule whole. So a lower structure is missed in a few per cent or more. In 25 cases, 1.3 to 2 times the area moved the energy by 0.02 eV on average (1%), and 0.19 at most. On ten metallic faces two more held layers moved CO's and O's energies by 0.06 eV on average (2%), and by 0.13 at most.", "notes": ["The pattern of O is borrowed from W(110)."], "doubts": ["Some of these results are doubtful; see the notes after them."], "adsorption_energy_eV": {"r²SCAN+rVV10": -2.54, "rev-vdW-DF2": -2.13, "vdW-DF2": -1.59}, "agreement": "The 3 functionals agree on the sign. They span 0.95 eV, or 37% of r²SCAN+rVV10's value.", "in_r²SCAN+rVV10": {"geometry": {"about": "A bond here is a distance within 0.4 Å of the sum of two covalent radii, or 0.3 Å with H.", "binding": "Its Mo is bonded to 1 Mo and 1 O of the surface; 1 of its O is bonded to 3 Mo of the surface; 1 of its O is bonded to 2 Mo of the surface.", "bonds_to_the_surface": {"adsorbate Mo (which had bonds to 2 Cl and 2 O) to surface Mo (which had 1 O among its neighbours)": {"ang": [2.63], "bond_index_ICOBI": [0.44]}, "adsorbate O (which had bonds to 1 Mo) to surface Mo (which had 1 O among its neighbours)": {"ang": [2.04, 2.17, 2.2], "bond_index_ICOBI": [0.46, 0.34, 0.32]}, "adsorbate Mo (which had bonds to 2 Cl and 2 O) to surface O (which had bonds to 3 Mo)": {"ang": [2.1], "bond_index_ICOBI": [0.47]}, "adsorbate O (which had bonds to 1 Mo) to surface Mo (which had 2 O among its neighbours)": {"ang": [2.21, 2.5], "bond_index_ICOBI": [0.31, 0.14]}}, "height_of_its_lowest_O_over_the_outermost_O_ang": 0.16, "its_most_changed_bonds_free_and_adsorbed_ang": {"Mo–O": [[1.675, 2.068], [1.675, 1.794]], "Mo–Cl": [[2.249, 2.272], [2.249, 2.263]]}, "largest_move_in_the_slab_but_for_H_ang": {"O": 0.16}, "shortest_distance_to_its_periodic_images_ang": 7.61}, "parts_of_the_energy_eV": {"straining_the_slab": 0.49, "straining_the_adsorbate": 3.8, "joining_the_two_in_those_shapes": -6.83}, "rVV10's_term_within_the_whole_eV": -0.64, "bader_charges_e": {"net_on_the_adsorbate's_atoms": -0.88, "at_its_closest_bonds_before_and_after": {"adsorbate Mo (which had bonds to 2 Cl and 2 O)": [2.46, 2.12], "surface O (which had bonds to 3 Mo)": [-1.09, -1.14], "surface Mo (which had 1 O among its neighbours)": [0.37, 0.5], "adsorbate O (which had bonds to 1 Mo)": [-0.75, -1.12]}}, "dipole_of_the_free_adsorbate_debye": 1.22, "work_function_clean_and_covered_eV": [5.17, 5.65], "d_band_centre_of_the_clean_site_from_the_fermi_level_eV": {"Mo": -0.37}, "vibrations": {"about": "Harmonic and unscaled. The slab is fixed but for atoms bonded to the adsorbate (unless 6.5 or more times as heavy as their partner), so some modes are partly the slab's. The zero-point change is with all of it fixed. The adsorbed list has only modes with over 12% of their kinetic energy on the adsorbate, so it may lack the Mo–O stretching against the surface, in which mostly the slab's lighter atom moves. Modes against the surface are rough, and those under 100 cm⁻¹ aren't listed.", "free_per_cm": [1036, 1007, 458, 440, 344, 240, 207, 177, 117], "adsorbed_per_cm": [691, 564, 512, 447, 432, 408, 385, 357, 331, 269, 243, 224, 198, 181, 165, 163, 145, 131, 127, 112], "change_of_zero_point_energy_on_adsorption_eV": 0.01}, "other_relaxed_structures": [{"binding": "Its Mo is bonded to 1 O of the surface; 1 of its O is bonded to 3 Mo of the surface; 2 of its Cl are each bonded to 1 Mo of the surface. Within the slab 2 Mo–O bonds opened and 2 Mo–O bonds formed.", "closest_bonds": ["adsorbate Mo (which had bonds to 2 Cl and 2 O) to surface O (which had bonds to 3 Mo), 2.06 Å", "adsorbate O (which had bonds to 1 Mo) to surface Mo (which had 2 O among its neighbours), 2.08 Å"], "energy_from_the_same_zero_eV": -2.43}, {"binding": "1 of its O is bonded to 3 Mo of the surface; its Mo is bonded to 1 O of the surface.", "closest_bonds": ["adsorbate O (which had bonds to 1 Mo) to surface Mo (which had 1 O among its neighbours), 2.04 Å", "adsorbate Mo (which had bonds to 2 Cl and 2 O) to surface O (which had bonds to 3 Mo), 2.06 Å"], "energy_from_the_same_zero_eV": -2.39}, {"binding": "It is split into ClMoO2 (bonded to the surface's Mo) and Cl (bonded to the surface's Mo). Within the adsorbate 1 Mo–Cl bond opened.", "energy_from_the_same_zero_eV": -2.52}], "structure": {"about": "In Å, from the slab's nearest atom, with z along the outward normal.", "cell_ang": [[10.891, 0.0, 0.0], [-3.63, 10.268, 0.0], [0.0, 0.0, 29.0]], "adsorbate": ["Mo 0.11 -0.44 2.59", "O -0.18 -2.14 2.10", "O -1.12 0.81 1.50", "Cl 1.80 -0.43 4.11", "Cl -1.49 -0.14 4.15"], "nearest_atoms_of_the_slab": ["Mo 0.00 0.00 0.00", "O 1.40 0.75 1.43", "Mo 0.87 -2.57 0.25", "Mo -1.01 2.58 0.20", "Mo -2.67 -0.06 0.19", "Mo -1.74 -2.64 0.22", "O 2.39 -1.71 1.35", "O -4.09 0.89 1.31", "O 0.51 3.41 1.34", "O -3.15 -1.72 1.32", "O -2.27 -4.30 1.32", "Mo -3.59 2.51 0.18", "Mo 2.82 -0.11 0.18", "Mo 1.87 2.44 0.20", "Mo -1.77 1.24 -2.07", "Mo -0.84 -5.22 0.19"]}}, "as_the_other_functionals_relaxed_it": {"rev-vdW-DF2": {"lattice_longer_by_percent": 0.1, "bond_from_its_Mo_to_Mo_ang": 2.65}, "vdW-DF2": {"lattice_longer_by_percent": 2.7, "binding": "1 of its O is bonded to 3 Mo of the surface; its Mo is bonded to 1 O of the surface.", "bond_from_its_O_to_Mo_ang": 2.1}}, "orbital_levels_from_the_vacuum_eV": {"about": "An empty level within 1.2 eV of the vacuum is left out.", "r²SCAN+rVV10": {"free_adsorbate": {"highest_filled": -8.68, "lowest_empty": -4.51}}}, "notes_on_the_results": {"doubts": ["It counts as whole, but has 1 Mo–O bond stretched by over 18%, and so has gone part of the way to a reaction."]}, "runs_below": "They are those on the slab with its adsorbate, and any that ran out of memory. The references' had like inputs, and are left out with their warnings. The first steps were stopped after six on purpose, which the DFT code can call a failure.", "run_times": ["relaxations with a learned potential, and not DFT (77 atoms): 28 s on one shared H100.", "search for poses with the learned potential PET-MAD-S 1.6.0 and D3 (77 atoms): 632 s on 16 vCPUs (AMD EPYC).", "r²SCAN+rVV10 first steps from several poses in the DFT code, 3 runs (77 atoms): 610 to 1,720 s each on 8 vCPUs (AMD EPYC).", "r²SCAN+rVV10 relaxation, 3 runs (77 atoms): 461 to 950 s each on 8 vCPUs (AMD EPYC).", "r²SCAN+rVV10 forces at displaced structures, for vibrations, in the DFT code (77 atoms): 10,392 s on 8 vCPUs (AMD EPYC).", "r²SCAN+rVV10 single point, 4 runs (77 atoms): 179 to 1,244 s each on 16 vCPUs (AMD EPYC).", "run in the DFT code that needed more memory, 2 runs: 353 to 606 s each on 8 vCPUs (AMD EPYC).", "rev-vdW-DF2 relaxation (77 atoms): 495 s on 8 vCPUs (AMD EPYC).", "rev-vdW-DF2 single point (77 atoms): 81 s on 16 vCPUs (AMD EPYC).", "vdW-DF2 relaxation (77 atoms): 1,201 s on 16 vCPUs (AMD EPYC).", "vdW-DF2 single point (77 atoms): 111 s on 16 vCPUs (AMD EPYC)."]}